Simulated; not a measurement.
{"material": "BaHf₀.₅Sn₀.₅O₃/Ca₀.₅Pb₀.₅HfO₃ on BaHf₀.₅Sn₀.₅O₃(001)", "family": "junctions of perovskite oxides", "design": {"substrate": "BaHf0.5Sn0.5O3", "face": "001", "first": "BaHf0.5Sn0.5O3", "second": "Ca0.5Pb0.5HfO3"}, "junction": "BaHf₀.₅Sn₀.₅O₃/Ca₀.₅Pb₀.₅HfO₃ on BaHf₀.₅Sn₀.₅O₃(001)", "structure": "perovskite", "substrate": "BaHf₀.₅Sn₀.₅O₃", "face": "(001)", "method": {"program": "dft", "version": "0.2.0 for most permittivities and relaxations of superlattices", "settings": "PAW at 520 eV. Each layer is relaxed in r²SCAN as a strained bulk crystal. Its band edges are those of a dielectric-dependent hybrid, which is PBE0 with its share of exact exchange set once to the inverse of the layer's electronic permittivity in r²SCAN. r²SCAN adds the shifts from a finer k-mesh and from spin–orbit coupling. The potentials at the atoms of an r²SCAN superlattice line up the two layers, whose middles are held while the interfaces relax, and the barriers are the mean of its two interfaces'."}, "check_against_measurements": {"summary": "The barrier for holes was compared with five measured junctions (Schafranek et al., 2011; Treske et al., 2015; Baniecki et al., 2017; Kim et al., 2019; Hoffmann et al., 2026), which are too few for a verdict. Two of the five are photoemission values that their authors think 0.3 and 0.4 eV too small, and two more junctions were left out since laboratories disagree. Its mean error was 0.58 eV in a value, more than the measured values' mean size of 0.34 eV, and 0.43 eV in a change between two junctions, which beats predicting no change (0.73 eV) only through one of the five. Two barriers calculated as 1.1 eV were measured as 0.16 and 0.30 eV, and one calculated as −0.54 eV as 0.15 eV. HSE06, which hadn't been chosen beforehand, did better on the same five, with 0.37 eV in a value and 0.16 eV in a change. The barrier for electrons did worse than predicting no change, with a mean error of 1.2 eV on six junctions, whose values were derived from valence offsets and gaps, or from tunnelling fits that their authors call underestimates (Kim et al., 2017 and 2019; Cho et al., 2021). Alloys and the gaps are unchecked.", "properties": {"barrier for holes": {"bar": "missed, with too few cases, an error in a change of 0.43 eV, against a bar of 0.35 and 0.73 for predicting no change, and an error in a value of 0.58 eV, against a bar of 0.17", "least_change_taken_as_resolved": "0.75 eV"}}, "failed": {"barrier for electrons": "an error in a change of 0.83 eV, against a bar of 0.13 and 0.27 for predicting no change"}}, "warnings": "An alloy is one small ordered cell, the interfaces are undoped, and the atoms don't vibrate. Whether a layer could be grown, or would relax its strain, separate or take another structure, is untested. Each bulk layer keeps a centre of inversion, so a ferroelectric is calculated unpolarised. The superlattice's free planes can polarise. In five junctions with a titanate, barring their moves in the plane changed the r²SCAN line-up by up to 0.05 eV. Relaxed in the DFT code's r²SCAN, eleven alloys' lattice constants lay from 0.1% below to 0.8% above the interpolated ones, so an alloy's strains can be out by that much. Two B cations in equal amounts are in rock-salt order, whose gap may be far from a random alloy's. The layers share an AO plane at one interface and a BO₂ plane at the other, and the barriers are the mean of the two. Those planes leave no charge even where the cations' valences differ, so any electron gas is left out.", "definitions": "The barrier for electrons is the second layer's conduction edge less the first's, and that for holes is the first's valence edge less the second's. Of the four methods, the last is the result, and the only one that the check against measurements speaks of. The substrate only sets the lattice in the plane. Strain is positive under tension, against a lattice that in an alloy is interpolated linearly between calculated ones.", "barriers_from_the_first_layer_into_the_second_eV": {"r²SCAN": {"electrons": -0.279, "holes": -0.787}, "HSE06": {"electrons": -0.29, "holes": -1.132}, "dielectric-dependent hybrid": {"electrons": -0.379, "holes": -1.28}, "that hybrid with spin–orbit coupling": {"electrons": -0.716, "holes": -1.28}}, "calculated_alignment": "straddling (type I)", "layers": [{"material": "BaHf₀.₅Sn₀.₅O₃", "is_an_ordered_model_of_an_alloy": true, "strains_along_the_cell_vectors_in_the_plane_percent": [0.0, 0.0], "principal_strains_in_the_plane_percent": [0.0, 0.0], "strain_along_the_growth_percent": -0.09, "mean_bonds_A": {"Hf–O": 2.081, "Sn–O": 2.072}, "mean_B_O_B_angles_degrees": {"in the plane": 179.8, "across the plane": 179.8}, "electronic_permittivity_r2scan": 4.21, "share_of_exact_exchange": 0.238, "orbitals_of_the_edges_r2scan": {"valence": {"O 2p": 1.0}, "conduction": {"O 2s": 0.255, "O 2p": 0.144, "Hf 5s": 0.005, "Hf 6s": 0.109, "Sn 5s": 0.32, "Ba 5s": 0.02, "Ba 6s": 0.147}}, "gap_eV": {"r²SCAN": 4.837, "HSE06": 5.816, "dielectric-dependent hybrid": 6.438, "that hybrid with spin–orbit coupling": 6.44}, "structure_before_relaxing_A": {"symbols": ["O", "O", "O", "O", "O", "O", "O", "O", "O", "O", "O", "O", "Hf", "Sn", "Sn", "Hf", "Ba", "Ba", "Ba", "Ba"], "cell": [[5.875, 0.0, 0.0], [0.0, 5.875, 0.0], [0.0, 0.0, 8.308]], "positions": [[1.321875, 1.615625, -0.207713], [4.259375, 1.321875, 0.207713], [1.615625, 4.553125, -0.207713], [4.553125, 4.259375, 0.207713], [0.293732, 0.0, 2.077], [2.643768, 2.9375, 2.077], [1.321875, 1.615625, 4.361713], [4.259375, 1.321875, 3.946287], [1.615625, 4.553125, 4.361713], [4.553125, 4.259375, 3.946287], [-0.293732, 0.0, 6.231], [3.231232, 2.9375, 6.231], [0.0, 0.0, 0.0], [2.9375, 2.9375, 0.0], [0.0, 0.0, 4.154], [2.9375, 2.9375, 4.154], [2.9375, 0.0, 2.077], [0.0, 2.9375, 2.077], [2.9375, 0.0, 6.231], [0.0, 2.9375, 6.231]]}, "structure_after_relaxing_A": {"symbols": ["O", "O", "O", "O", "O", "O", "O", "O", "O", "O", "O", "O", "Hf", "Sn", "Sn", "Hf", "Ba", "Ba", "Ba", "Ba"], "cell": [[5.875, 0.0, 0.0], [0.0, 5.875, 0.0], [0.000348, 0.0, 8.300506]], "positions": [[1.472861, 1.471015, 8.297881], [4.403909, 1.47249, 0.002609], [1.471438, 4.40251, 8.297897], [4.402486, 4.403985, 0.002626], [0.003524, -3e-06, 2.079483], [2.93415, 2.937497, 2.07077], [1.466583, 1.46501, 4.152863], [4.410188, 1.466485, 4.147627], [1.46516, 4.408515, 4.152879], [4.408765, 4.40999, 4.147644], [5.871824, 3e-06, 6.221024], [2.941198, 2.937503, 6.229736], [0.0, 0.0, 0.0], [2.9375, 2.9375, 0.0], [0.000174, 0.0, 4.150253], [2.937674, 2.9375, 4.150253], [2.937422, -0.000229, 2.075018], [0.000252, 2.937271, 2.075235], [2.937926, 0.000229, 6.225488], [9.6e-05, 2.937729, 6.225271]]}}, {"material": "Ca₀.₅Pb₀.₅HfO₃", "is_an_ordered_model_of_an_alloy": true, "strains_along_the_cell_vectors_in_the_plane_percent": [2.58, 2.58], "principal_strains_in_the_plane_percent": [2.58, 2.58], "strain_along_the_growth_percent": -1.54, "mean_bonds_A": {"Hf–O": 2.106}, "mean_B_O_B_angles_degrees": {"in the plane": 155.5, "across the plane": 149.5}, "electronic_permittivity_r2scan": 4.83, "share_of_exact_exchange": 0.207, "orbitals_of_the_edges_r2scan": {"valence": {"O 2p": 0.766, "Pb 6s": 0.22, "Pb 6p": 0.01}, "conduction": {"O 2s": 0.109, "O 2p": 0.118, "Hf 5s": 0.006, "Hf 6s": 0.018, "Hf 5d": 0.147, "Ca 4s": 0.114, "Pb 6p": 0.484}}, "gap_eV": {"r²SCAN": 3.77, "HSE06": 4.394, "dielectric-dependent hybrid": 4.779, "that hybrid with spin–orbit coupling": 4.443}, "structure_before_relaxing_A": {"symbols": ["O", "O", "O", "O", "O", "O", "O", "O", "O", "O", "O", "O", "Hf", "Hf", "Hf", "Hf", "Ca", "Pb", "Ca", "Pb"], "cell": [[5.875, 0.0, 0.0], [0.0, 5.875, 0.0], [0.0, 0.0, 7.976945]], "positions": [[1.321875, 1.615625, -0.199404], [4.259375, 1.321875, 0.199404], [1.615625, 4.553125, -0.199404], [4.553125, 4.259375, 0.199404], [0.293779, 0.0, 1.994236], [2.643721, 2.9375, 1.994236], [1.321875, 1.615625, 4.187877], [4.259375, 1.321875, 3.789069], [1.615625, 4.553125, 4.187877], [4.553125, 4.259375, 3.789069], [-0.293779, 0.0, 5.982709], [3.231279, 2.9375, 5.982709], [0.0, 0.0, 0.0], [2.9375, 2.9375, 0.0], [0.0, 0.0, 3.988473], [2.9375, 2.9375, 3.988473], [2.9375, 0.0, 1.994236], [0.0, 2.9375, 1.994236], [2.9375, 0.0, 5.982709], [0.0, 2.9375, 5.982709]]}, "structure_after_relaxing_A": {"symbols": ["O", "O", "O", "O", "O", "O", "O", "O", "O", "O", "O", "O", "Hf", "Hf", "Hf", "Hf", "Ca", "Pb", "Ca", "Pb"], "cell": [[5.875, 0.0, 0.0], [0.0, 5.875, 0.0], [0.0, 0.0, 7.975491]], "positions": [[1.335505, 1.601465, 7.619957], [4.205871, 1.271494, 0.412296], [1.669129, 4.603506, 7.563196], [4.539495, 4.273535, 0.355534], [0.580495, 0.004131, 1.993873], [2.486559, 3.171805, 1.993873], [1.335505, 1.601465, 4.34328], [4.205871, 1.271494, 3.57545], [1.669129, 4.603506, 4.400041], [4.539495, 4.273535, 3.632212], [5.294505, -0.004131, 5.981618], [3.388441, 2.703195, 5.981618], [0.0, -0.0, 0.0], [2.9375, 2.9375, 0.0], [0.0, -0.0, 3.987746], [2.9375, 2.9375, 3.987746], [2.995154, -0.223881, 1.993873], [-0.120767, 2.842, 1.993873], [2.879846, 0.223881, 5.981618], [0.120767, 3.033, 5.981618]]}}], "superlattice": {"thicknesses_A": {"BaHf₀.₅Sn₀.₅O₃": 22.8, "Ca₀.₅Pb₀.₅HfO₃": 25.9}, "atoms_held": [1, 3, 6, 8, 11, 14, 17, 20, 23, 26, 29, 31, 34, 36, 39, 42, 45, 48, 51, 53, 56, 59, 63, 66, 70, 73, 76, 79, 82, 85, 89, 92, 95, 98, 102, 105, 108, 111, 115, 118], "structure_before_relaxing_A": {"symbols": ["O", "O", "O", "O", "O", "O", "O", "O", "O", "O", "O", "O", "O", "O", "O", "O", "O", "O", "O", "O", "O", "O", "O", "O", "O", "O", "O", "O", "O", "O", "O", "O", "O", "Hf", "Hf", "Hf", "Sn", "Sn", "Sn", "Sn", "Sn", "Hf", "Hf", "Hf", "Ba", "Ba", "Ba", "Ba", "Ba", "Ba", "Ba", "Ba", "Ba", "Ba", "Ba", "O", "O", "O", "O", "O", "O", "O", "O", "O", "O", "O", "O", "O", "O", "O", "O", "O", "O", "O", "O", "O", "O", "O", "O", "O", "O", "O", "O", "O", "O", "O", "O", "O", "O", "O", "O", "O", "O", "O", "Hf", "Hf", "Hf", "Hf", "Hf", "Hf", "Hf", "Hf", "Hf", "Hf", "Hf", "Hf", "Hf", "Ca", "Ca", "Ca", "Pb", "Pb", "Pb", "Ca", "Ca", "Ca", "Ca", "Pb", "Pb", "Pb"], "cell": [[5.875, 0.0, 0.0], [0.0, 5.875, 0.0], [0.000957, 0.0, 48.746737]], "positions": [[1.47347, 1.471015, 48.744112], [1.472861, 1.471015, 8.297881], [1.473209, 1.471015, 16.598387], [4.404257, 1.47249, 8.303115], [4.404605, 1.47249, 16.603621], [1.472047, 4.40251, 48.744128], [1.471438, 4.40251, 8.297897], [1.471786, 4.40251, 16.598403], [4.402834, 4.403985, 8.303132], [4.403182, 4.403985, 16.603638], [0.003524, 5.874997, 2.079483], [0.003872, 5.874997, 10.379989], [0.00422, 5.874997, 18.680495], [2.93415, 2.937497, 2.07077], [2.934498, 2.937497, 10.371276], [2.934846, 2.937497, 18.671782], [1.466583, 1.46501, 4.152863], [1.466931, 1.46501, 12.453369], [1.467279, 1.46501, 20.753875], [4.410188, 1.466485, 4.147627], [4.410536, 1.466485, 12.448133], [4.410884, 1.466485, 20.748639], [1.46516, 4.408515, 4.152879], [1.465508, 4.408515, 12.453385], [1.465856, 4.408515, 20.753891], [4.408765, 4.40999, 4.147644], [4.409113, 4.40999, 12.44815], [4.409461, 4.40999, 20.748656], [5.871824, 3e-06, 6.221024], [5.872172, 3e-06, 14.52153], [2.941198, 2.937503, 6.229736], [2.941546, 2.937503, 14.530242], [2.941894, 2.937503, 22.830748], [0.0, 0.0, -0.0], [0.000348, 0.0, 8.300506], [0.000696, 0.0, 16.601012], [2.937848, 2.9375, 8.300506], [2.938196, 2.9375, 16.601012], [0.000174, 0.0, 4.150253], [0.000522, 0.0, 12.450759], [0.00087, 0.0, 20.751265], [2.937674, 2.9375, 4.150253], [2.938022, 2.9375, 12.450759], [2.93837, 2.9375, 20.751265], [2.937422, 5.874771, 2.075018], [2.93777, 5.874771, 10.375524], [2.938118, 5.874771, 18.67603], [0.000252, 2.937271, 2.075235], [0.0006, 2.937271, 10.375741], [0.000948, 2.937271, 18.676247], [2.937926, 0.000229, 6.225488], [2.938274, 0.000229, 14.525994], [5.875096, 2.937729, 6.225271], [0.000444, 2.937729, 14.525777], [0.000792, 2.937729, 22.826283], [1.336462, 1.601465, 24.46473], [1.336462, 1.601465, 32.440221], [1.336462, 1.601465, 40.415712], [4.206828, 1.271494, 25.23256], [4.206828, 1.271494, 33.208051], [4.206828, 1.271494, 41.183542], [4.205871, 1.271494, 0.412296], [1.670086, 4.603506, 24.407969], [1.670086, 4.603506, 32.38346], [1.670086, 4.603506, 40.358951], [4.540452, 4.273535, 25.175798], [4.540452, 4.273535, 33.151289], [4.540452, 4.273535, 41.12678], [4.539495, 4.273535, 0.355534], [0.581452, 0.004131, 26.814137], [0.581452, 0.004131, 34.789628], [0.581452, 0.004131, 42.765119], [2.487516, 3.171805, 26.814137], [2.487516, 3.171805, 34.789628], [2.487516, 3.171805, 42.765119], [1.336462, 1.601465, 29.163544], [1.336462, 1.601465, 37.139035], [1.336462, 1.601465, 45.114526], [4.206828, 1.271494, 28.395714], [4.206828, 1.271494, 36.371205], [4.206828, 1.271494, 44.346696], [1.670086, 4.603506, 29.220305], [1.670086, 4.603506, 37.195796], [1.670086, 4.603506, 45.171287], [4.540452, 4.273535, 28.452476], [4.540452, 4.273535, 36.427967], [4.540452, 4.273535, 44.403458], [5.295462, 5.870869, 22.826391], [5.295462, 5.870869, 30.801882], [5.295462, 5.870869, 38.777373], [5.295462, 5.870869, 46.752864], [3.389398, 2.703195, 30.801882], [3.389398, 2.703195, 38.777373], [3.389398, 2.703195, 46.752864], [0.000957, 0.0, 24.820264], [0.000957, 0.0, 32.795755], [0.000957, 0.0, 40.771246], [2.938457, 2.9375, 24.820264], [2.938457, 2.9375, 32.795755], [2.938457, 2.9375, 40.771246], [2.9375, 2.9375, -0.0], [0.000957, 0.0, 28.80801], [0.000957, 0.0, 36.783501], [0.000957, 0.0, 44.758992], [2.938457, 2.9375, 28.80801], [2.938457, 2.9375, 36.783501], [2.938457, 2.9375, 44.758992], [2.996111, 5.651119, 26.814137], [2.996111, 5.651119, 34.789628], [2.996111, 5.651119, 42.765119], [5.75519, 2.842, 26.814137], [5.75519, 2.842, 34.789628], [5.75519, 2.842, 42.765119], [2.880803, 0.223881, 22.826391], [2.880803, 0.223881, 30.801882], [2.880803, 0.223881, 38.777373], [2.880803, 0.223881, 46.752864], [0.121724, 3.033, 30.801882], [0.121724, 3.033, 38.777373], [0.121724, 3.033, 46.752864]]}, "structure_after_relaxing_A": {"symbols": ["O", "O", "O", "O", "O", "O", "O", "O", "O", "O", "O", "O", "O", "O", "O", "O", "O", "O", "O", "O", "O", "O", "O", "O", "O", "O", "O", "O", "O", "O", "O", "O", "O", "Hf", "Hf", "Hf", "Sn", "Sn", "Sn", "Sn", "Sn", "Hf", "Hf", "Hf", "Ba", "Ba", "Ba", "Ba", "Ba", "Ba", "Ba", "Ba", "Ba", "Ba", "Ba", "O", "O", "O", "O", "O", "O", "O", "O", "O", "O", "O", "O", "O", "O", "O", "O", "O", "O", "O", "O", "O", "O", "O", "O", "O", "O", "O", "O", "O", "O", "O", "O", "O", "O", "O", "O", "O", "O", "O", "Hf", "Hf", "Hf", "Hf", "Hf", "Hf", "Hf", "Hf", "Hf", "Hf", "Hf", "Hf", "Hf", "Ca", "Ca", "Ca", "Pb", "Pb", "Pb", "Ca", "Ca", "Ca", "Ca", "Pb", "Pb", "Pb"], "cell": [[5.875, 0.0, 0.0], [0.0, 5.875, 0.0], [0.000957, 0.0, 48.746737]], "positions": [[1.398308, 1.565712, 48.539116], [1.472861, 1.471015, 8.297881], [1.463696, 1.474344, 16.567489], [4.404257, 1.47249, 8.303115], [4.398877, 1.467441, 16.636846], [1.6481, 4.589091, 48.495073], [1.471438, 4.40251, 8.297897], [1.472814, 4.404851, 16.558176], [4.402834, 4.403985, 8.303132], [4.40655, 4.395248, 16.636088], [0.162255, 5.85245, 2.078868], [0.003872, 5.874997, 10.379989], [0.105849, 5.855609, 18.687262], [2.77618, 2.966084, 2.078322], [2.934498, 2.937497, 10.371276], [2.829408, 2.93359, 18.667691], [1.479341, 1.451422, 4.209241], [1.466931, 1.46501, 12.453369], [1.532859, 1.387827, 20.918082], [4.421971, 1.471816, 4.08847], [4.410536, 1.466485, 12.448133], [4.445797, 1.492377, 20.583738], [1.457075, 4.393668, 4.236662], [1.465508, 4.408515, 12.453385], [1.459817, 4.393309, 20.889549], [4.404289, 4.412363, 4.100813], [4.409113, 4.40999, 12.44815], [4.387335, 4.423146, 20.660902], [5.833971, 0.004688, 6.22095], [5.872172, 3e-06, 14.52153], [2.975388, 2.930775, 6.237091], [2.941546, 2.937503, 14.530242], [3.188682, 2.714676, 22.785603], [-0.021173, -0.011539, -0.011285], [0.000348, 0.0, 8.300506], [0.010788, -0.002222, 16.604193], [2.937848, 2.9375, 8.300506], [2.928427, 2.936352, 16.600269], [0.012044, -0.007443, 4.15009], [0.000522, 0.0, 12.450759], [-0.006448, 0.005616, 20.763364], [2.922513, 2.937377, 4.158694], [2.938022, 2.9375, 12.450759], [2.959952, 2.948158, 20.74523], [2.946536, 5.873858, 2.099883], [2.93777, 5.874771, 10.375524], [2.940111, 5.880796, 18.691216], [-0.008355, 2.911247, 2.112736], [0.0006, 2.937271, 10.375741], [-0.00522, 2.94124, 18.653568], [2.941562, -0.001437, 6.233831], [2.938274, 0.000229, 14.525994], [5.871454, 2.934089, 6.234849], [0.000444, 2.937729, 14.525777], [0.015902, 2.992384, 22.732766], [1.330501, 1.644219, 24.638855], [1.336462, 1.601465, 32.440221], [1.34016, 1.603992, 40.40898], [4.199971, 1.23991, 25.100266], [4.206828, 1.271494, 33.208051], [4.218846, 1.287862, 41.190706], [4.335789, 1.398095, 0.255699], [1.76696, 4.679893, 24.402572], [1.670086, 4.603506, 32.38346], [1.665245, 4.605729, 40.345949], [4.630552, 4.219072, 25.056913], [4.540452, 4.273535, 33.151289], [4.529859, 4.291798, 41.121605], [4.517727, 4.319699, 0.158826], [0.548171, -0.144722, 26.818497], [0.581452, 0.004131, 34.789628], [0.593841, 0.049835, 42.754415], [2.526592, 3.243612, 26.805626], [2.487516, 3.171805, 34.789628], [2.5005, 3.193845, 42.760174], [1.334599, 1.599856, 29.119828], [1.336462, 1.601465, 37.139035], [1.323637, 1.63751, 45.066697], [4.179848, 1.2535, 28.385162], [4.206828, 1.271494, 36.371205], [4.226531, 1.293348, 44.331096], [1.64717, 4.584434, 29.244585], [1.670086, 4.603506, 37.195796], [1.742415, 4.671589, 45.154092], [4.546142, 4.269033, 28.477528], [4.540452, 4.273535, 36.427967], [4.56913, 4.274154, 44.452472], [5.468631, 5.914487, 22.793414], [5.291422, 5.851972, 30.80126], [5.295462, 5.870869, 38.777373], [5.377947, 6.055054, 46.731566], [3.378422, 2.70071, 30.797544], [3.389398, 2.703195, 38.777373], [3.340616, 2.67216, 46.739247], [0.066774, 0.025678, 24.818294], [0.000957, 0.0, 32.795755], [0.00422, -0.014191, 40.760916], [2.936761, 2.953655, 24.814495], [2.938457, 2.9375, 32.795755], [2.937729, 2.947393, 40.767804], [2.970161, 2.97468, -0.006151], [-0.022382, 0.035566, 28.812319], [0.000957, 0.0, 36.783501], [0.049805, -0.049403, 44.7394], [2.952518, 2.949788, 28.809526], [2.938457, 2.9375, 36.783501], [2.92232, 2.949755, 44.74459], [2.980889, 5.688143, 26.755037], [2.996111, 5.651119, 34.789628], [3.013354, 5.662693, 42.776588], [5.828721, 2.99411, 26.806808], [5.75519, 2.842, 34.789628], [5.732669, 2.748948, 42.774956], [3.022583, 0.251089, 22.804333], [2.874182, 0.227561, 30.792439], [2.880803, 0.223881, 38.777373], [2.931784, 0.230691, 46.768254], [0.142666, 3.084885, 30.790979], [0.121724, 3.033, 38.777373], [0.0115, 2.782997, 46.795171]]}}, "run_times": ["r²SCAN relaxation of a strained layer in the DFT code, 4 runs (20 atoms): 33 to 77 s each on 16 vCPUs (AMD EPYC, Intel Xeon).", "r²SCAN bands and permittivity of a strained layer in the DFT code, 2 runs (20 atoms): 138 to 147 s each on 16 vCPUs (Intel Xeon).", "r²SCAN, HSE06, dielectric-dependent hybrid and spin–orbit levels of a strained layer in the DFT code, 2 runs (20 atoms): 172 to 179 s each on 16 vCPUs (AMD EPYC).", "r²SCAN relaxation of the superlattice (120 atoms): 621 s on 16 vCPUs (Intel Xeon)."]}